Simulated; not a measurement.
{"formula": "Ca2ZnFeO6", "space_group": "R-3", "property": "band gap", "method": {"name": "HSE06, without phonons or spin–orbit coupling", "program": "dft", "known_error": "In our tests HSE06 and r²SCAN disagreed on which magnets are half-metals, as on Co₂MnSi and Co₂FeSi, and we have no test of one spin's gap against measurement."}, "notes": ["HSE06 exaggerates a metal's splitting of the spins, and can make a half-metal of one that really has no such gap, or no moments.", "The calculation keeps the crystal's symmetry, so it could miss a gap that needs orbitals or charges to order, or atoms to pair.", "The remaining notes are on the crystal's structure and ground state.", "r²SCAN+U can choose the wrong magnetic order, or give one to a crystal that really has none."], "caution": "Some of these results are doubtful; see the notes after them.", "values": {"band_gap_eV": 0.0, "gap_of_one_spin_eV": 3.36, "sizes_of_the_largest_moments_within_atomic_spheres_μB": {"Fe": 3.0, "O": 0.19, "Zn": 0.11}}, "structure": {"cell": {"a": 5.436, "c": 12.7}, "sites": [["Ca", "6c", 0, 0, 0.2514], ["Zn", "3a", 0, 0, 0], ["Fe", "3b", 0, 0, 0.5], ["O", "18f", 0.0157, 0.4368, 0.2488]], "relaxed_in": "r²SCAN+U (U = 2.5 eV on Fe)", "starting_structure": "a calculated one from the Alexandria database"}, "ground_state": {"method": "r²SCAN+U", "program": "dft", "energy_above_hull_meV_per_atom": 119, "band_gap_eV": 0.0, "magnetic_order": "ferromagnetic"}, "notes_on_the_results": {"notes": ["It is a half-metal in HSE06: the minority spin has a gap of 3.36 eV, with the Fermi level about 0.6 eV above the gap's lower edge.", "HSE06's state is the lower of two that were found with the d or f orbitals filled differently, by 20 meV per atom.", "In r²SCAN+U it is a half-metal too.", "The remaining notes are on the crystal's structure and ground state.", "The crystal comes out as a metal with its U, which suits insulators: a U favours moments, and an order of charges or orbitals that would open a gap can be missed."]}, "run_times": {"this_property": ["HSE06 single point with band energies, 2 runs (10 atoms, 5×5×5 k-mesh, bands at 9 k-points, spin-polarised): 29 to 56 s each on 16 vCPUs (AMD EPYC).", "PBEsol+U single point, 6 runs (10 atoms, 3×3×3 k-mesh, spin-polarised): 5 to 10 s each on 4 vCPUs (AMD EPYC), summing to 52 s.", "PBEsol+U search for the lowest filling of the orbitals (10 atoms, 3×3×3 k-mesh, spin-polarised, light settings): 14 s on 4 vCPUs (AMD EPYC).", "Together these used 27 vCPU-minutes."]}}